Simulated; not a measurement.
{"formula": "AgScSnS3", "space_group": "Pnma", "property": "Bader charges", "method": {"name": "r²SCAN, with Bader's analysis of the density", "program": "our DFT code", "known_error": "In our tests on over 100 crystals, our DFT code's and VASP's mean charges of an element differed by 0.01 e in the median, and by about 0.3 e at most, in perchlorates, where our DFT code's match a calculation with all the electrons."}, "notes": ["Sites are numbered by element in the order of the structure's list, and are given only where an element's atoms differ by 0.05 e or more.", "A Bader charge is not an oxidation state: in a salt it's usually smaller, and in an alloy it also counts how the atoms share the space.", "Our own script averages the atoms' charges, and gives any maximum of the density on a bond between two like atoms of a non-metal or metalloid to those atoms.", "The values leave out spin–orbit coupling.", "The remaining notes are on the crystal's structure and ground state.", "r²SCAN puts Cu's and Ag's filled d levels too high, so such a compound's gap is typically 0.6 to 1.1 eV too narrow, and can close."], "structure": {"cell": {"a": 12.917, "b": 3.841, "c": 10.905}, "sites": [["Ag", "4c", 0.0428, 0.25, 0.08], ["Sc", "4c", 0.4908, 0.25, 0.855], ["Sn", "4c", 0.267, 0.25, 0.4561], ["S", "4c", 0.1042, 0.25, 0.8541], ["S", "4c", 0.1307, 0.25, 0.2806], ["S", "4c", 0.3938, 0.25, 0.0589]], "relaxed_in": "r²SCAN", "starting_structure": "a calculated one from the Open Quantum Materials Database"}, "values": {"mean_charges_e": {"Ag": 0.36, "Sc": 1.87, "Sn": 1.1, "S": -1.11}, "charges_of_unlike_sites_e": {"S1": -0.99, "S2": -1.11, "S3": -1.23}, "mean_basin_volumes_Å3": {"Ag": 18.7, "Sc": 10.3, "Sn": 23.6, "S": 27.6}}, "ground_state": {"method": "r²SCAN", "program": "our DFT code", "energy_above_hull_meV_per_atom": 71, "magnetic_order": "none"}, "run_times": {"this_property": ["Our DFT code, r²SCAN single point with Bader charges (24 atoms, 84 k-points): 19 s on 16 vCPUs (Intel Xeon)."]}}